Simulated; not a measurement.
{"material": "Pd₂As on AlGaN₂(10-10)", "family": "contacts to nitride semiconductors", "design": {"semiconductor": "AlGaN2", "face": "(10-10)", "contact": "Pd2As"}, "name": "Pd₂As on AlGaN₂(10-10)", "semiconductor": "AlGaN2", "semiconductor_face": "(10-10)", "contact": "Pd2As", "contact_structure": "relaxed from COD 9012381", "contact_space_group": "Cmc2_1", "spin": "none, so any magnetic order is left out", "terminating_element": null, "segregated_element": null, "method": "Periodic cells of alternating semiconductor and contact, each with two interfaces and its own orientation of the contact, which takes the strain. The learned potential PET-MAD chose each cell's endings and arrangement. Our DFT code then relaxed all but the semiconductor's middle in r²SCAN (PAW, 480 eV). A barrier joins r²SCAN's Fermi level to the bulk's HSE06 band edges through the electrostatic potential in that middle, with spin–orbit coupling in the valence edge. It is the named face's, and the interface energy is the mean of that face's and the opposite one's. The interface energy is against the bulk semiconductor and the strained contact, whose strain energy is the learned potential's, at the chemical potentials given, which are in the middle of any range that is left free, and against the pure element for any added atoms. That with no reservoir has each cell at the potentials that favour it least, of those that the two crystals allow with the difference between the two mixed elements held as given. A relaxation has settled once its forces are under 0.12 eV/Å and the next step promises under 0.03 eV, or once they are under 0.35 eV/Å and two steps have gained under 0.03 eV.", "check_against_measurements": {"summary": "This method failed its comparison with measurements on such contacts. Against published electron barriers of 13 contacts on GaN and AlN, it was 1.16 eV off (root mean square), though studies of n-type and p-type layers differ by more than that among themselves. Within one study, the difference between two contacts was 1.00 eV off, which is worse than the 0.42 eV of predicting none. AlGaN₂, BN, most compounds and interface energies are unchecked. That comparison came before the search was made to favour stoichiometric faces, and a rerun of most of its cases was still worse than predicting none. The calculated gaps of GaN and AlN are 3.15 and 5.61 eV, against a measured 3.43 (Liu et al., MRS Proceedings) and 6.02 (Physical Review B 82, 075208, 2010). So these values are this method's, and aren't known to be a real contact's.", "properties": {}}, "notes": ["with one cell, the barrier is that of the arrangement found, and another search could give a different one", "this face is nonpolar, but the ordered crystal's two sides differ, so the barrier is one side's, and is rough, as the potential's slope in the semiconductor's middle is followed in a straight line to the face", "arsenic's chemical potential is against its layers as r²SCAN relaxed them, which lie much further apart than in grey arsenic", "every interface is clean and at 0 K; the search lets the outer 3 to 4 Å of each crystal mix, which for a reactive metal can take up most or all of the contact, as that may be only 11 Å thick", "the search is short and can miss the lowest arrangement, and the barriers have no image lowering or band bending", "the k-mesh is shifted to leave out the zone's centre, so states at a band's very edge aren't sampled; a negative barrier means that the Fermi level lies in the band, and its size is rough", "VASP supplied the band edges' small steps from the k-mesh to the true extrema, and the spin–orbit shift", "the two mixed elements' chemical potentials differ as the energies of formation of AlN and GaN do, or as nearly as the contact allows", "in choosing the cells, any more or less N than a stoichiometric face has was priced at whichever end of the semiconductor's range of chemical potentials favours it least", "AlGaN₂ is an ordered crystal, which stands for the alloy with equal parts"], "electron_barrier_eV": 2.27, "hole_barrier_eV": 1.92, "hse06_band_gap_eV": 4.18, "interface_energy_J_per_m2": 1.79, "interface_energy_with_no_reservoir_J_per_m2": 1.86, "values_are": "means over the cells", "cells_without_a_result": 0, "barrier_standard_error_eV": 0.27, "barrier_standard_error_is": "from the 0.27 eV by which such a contact's cells usually scatter", "chemical_potentials_against_the_elements_eV": {"Al": -2.6, "Ga": -0.65, "N": -0.65, "Pd": -0.28, "As": -0.57}, "cells": [{"contact_face": "(010)", "contact_strains_percent": [0.2, -4.3], "area_angstrom2": 64.1, "formula": "Al36As19Ga36N72Pd36", "electron_barrier_eV": 2.27, "hole_barrier_eV": 1.92, "interface_energy_J_per_m2": 1.79, "rough_electron_barrier_at_the_opposite_face_eV": 1.94, "k_mesh": [4, 4, 1], "largest_force_eV_per_angstrom": 0.077, "relaxation_settled": true, "thickest_mixed_layer_angstrom": 0.0, "contact_atoms": 55, "contact_atoms_over_3.6_angstrom_from_the_semiconductors": 36, "structure_from_the_learned_potential": {"lattice_angstrom": [[6.291, 0.0, 0.0], [0.0, 10.195, 0.0], [1.778, -2.571, 38.592]], "species": ["Pd", "Pd", "Pd", "Pd", "As", "As", "Pd", "Pd", "As", "As", "As", "As", "Pd", "Pd", "Pd", "Pd", "Pd", "Pd", "As", "Al", "N", "N", "Al", "N", "Al", "N", "Al", "Ga", "N", "Ga", "N", "Ga", "N", "N", "Ga", "N", "Al", "N", "Al", "N", "Al", "Al", "N", "N", "N", "N", "N", "Ga", "Ga", "Ga", "Ga", "Al", "N", "Al", "N", "Al", "N", "Al", "N", "Ga", "N", "Ga", "N", "Ga", "N", "Ga", "N", "Al", "N", "Al", "N", "Al", "N", "Al", "N", "Ga", "N", "Ga", "N", "Ga", "N", "Ga", "N", "Al", "N", "Al", "N", "Al", "N", "Al", "N", "Ga", "N", "Ga", "N", "Ga", "N", "Ga", "N", "Al", "N", "Al", "N", "Al", "N", "Al", "N", "Ga", "N", "Ga", "N", "Ga", "N", "Ga", "N", "Al", "N", "Al", "N", "Al", "N", "Al", "N", "Ga", "N", "Ga", "N", "Ga", "N", "Ga", "N", "Al", "Al", "Al", "Al", "N", "N", "N", "N", "N", "Ga", "N", "N", "N", "Ga", "Ga", "Ga", "N", "Al", "Al", "Al", "N", "N", "Al", "N", "N", "N", "N", "Ga", "N", "Ga", "Ga", "Ga", "Pd", "Pd", "Pd", "Pd", "Pd", "Pd", "As", "As", "As", "As", "As", "Pd", "As", "Pd", "Pd", "Pd", "Pd", "Pd", "Pd", "Pd", "Pd", "As", "As", "As", "Pd", "Pd", "Pd", "Pd", "Pd", "Pd", "As", "As", "As", "Pd", "Pd", "Pd"], "cartesian_positions_angstrom": [[2.541, 0.19, -16.483], [2.537, 3.818, -16.573], [2.763, 7.286, -16.174], [0.46, 5.635, -16.226], [4.217, 2.01, -16.403], [4.321, 5.449, -16.067], [0.344, 8.607, -16.09], [0.35, 2.047, -16.148], [4.332, 8.956, -15.42], [0.724, 3.853, -14.461], [1.099, 0.364, -14.389], [1.112, 7.094, -14.138], [2.866, 4.937, -13.947], [3.448, 0.443, -13.744], [5.492, 5.694, -13.639], [3.34, 7.717, -13.394], [5.861, 8.885, -13.393], [5.919, 1.956, -13.224], [3.571, 2.775, -13.114], [3.166, 5.141, -11.361], [3.151, 8.286, -11.339], [6.282, 3.154, -11.353], [6.26, 5.029, -11.313], [6.267, 8.396, -11.293], [3.167, 10.143, -11.284], [3.195, 3.223, -11.31], [6.264, 10.23, -11.202], [1.548, 7.645, -10.527], [1.56, 5.669, -10.504], [4.728, 7.644, -10.471], [1.596, 0.598, -10.45], [1.572, 2.539, -10.475], [4.714, 5.678, -10.431], [4.69, 0.604, -10.37], [4.756, 2.541, -10.366], [1.569, 8.292, -8.666], [1.574, 5.106, -8.636], [1.582, 3.21, -8.655], [1.579, 10.183, -8.606], [4.713, 8.294, -8.628], [4.715, 5.111, -8.595], [4.711, 10.179, -8.568], [4.72, 3.223, -8.588], [3.134, 5.679, -7.727], [0.008, 5.678, -7.729], [0.007, 0.58, -7.718], [3.137, 0.58, -7.705], [3.135, 7.642, -7.729], [0.004, 7.644, -7.727], [3.14, 2.546, -7.706], [0.015, 2.549, -7.71], [3.143, 0.003, -5.886], [3.143, 8.305, -5.91], [3.143, 5.109, -5.897], [3.143, 3.215, -5.902], [0.003, 0.005, -5.891], [0.001, 8.306, -5.91], [0.003, 5.109, -5.898], [0.004, 3.213, -5.904], [1.573, 7.647, -4.994], [1.573, 5.681, -4.994], [1.573, 2.55, -4.994], [1.573, 0.584, -4.994], [4.718, 7.647, -4.994], [4.718, 5.681, -4.994], [4.718, 2.55, -4.994], [4.718, 0.584, -4.994], [4.718, 0.012, -3.178], [4.718, 8.314, -3.178], [4.718, 5.109, -3.178], [4.718, 3.217, -3.178], [1.573, 0.012, -3.178], [1.573, 8.314, -3.178], [1.573, 5.109, -3.178], [1.573, 3.217, -3.178], [3.145, 7.647, -2.27], [3.145, 5.681, -2.27], [3.145, 2.55, -2.27], [3.145, 0.584, -2.27], [0.0, 7.647, -2.27], [0.0, 5.681, -2.27], [0.0, 2.55, -2.27], [0.0, 0.584, -2.27], [0.0, 0.012, -0.454], [0.0, 8.314, -0.454], [0.0, 5.109, -0.454], [0.0, 3.217, -0.454], [3.145, 0.012, -0.454], [3.145, 8.314, -0.454], [3.145, 5.109, -0.454], [3.145, 3.217, -0.454], [4.718, 7.647, 0.454], [4.718, 5.681, 0.454], [4.718, 2.55, 0.454], [4.718, 0.584, 0.454], [1.573, 7.647, 0.454], [1.573, 5.681, 0.454], [1.573, 2.55, 0.454], [1.573, 0.584, 0.454], [1.573, 0.012, 2.27], [1.573, 8.314, 2.27], [1.573, 5.109, 2.27], [1.573, 3.217, 2.27], [4.718, 0.012, 2.27], [4.718, 8.314, 2.27], [4.718, 5.109, 2.27], [4.718, 3.217, 2.27], [0.0, 7.647, 3.178], [0.0, 5.681, 3.178], [0.0, 2.55, 3.178], [0.0, 0.584, 3.178], [3.145, 7.647, 3.178], [3.145, 5.681, 3.178], [3.145, 2.55, 3.178], [3.145, 0.584, 3.178], [3.145, 0.012, 4.994], [3.145, 8.314, 4.994], [3.145, 5.109, 4.994], [3.145, 3.217, 4.994], [0.0, 0.012, 4.994], [0.0, 8.314, 4.994], [0.0, 5.109, 4.994], [0.0, 3.217, 4.994], [1.57, 7.646, 5.89], [1.571, 5.683, 5.899], [1.571, 2.553, 5.902], [1.571, 0.591, 5.894], [4.72, 7.649, 5.894], [4.719, 5.686, 5.898], [4.721, 2.552, 5.903], [4.719, 0.589, 5.9], [1.571, 10.216, 7.705], [4.722, 5.112, 7.711], [1.569, 5.112, 7.714], [4.722, 10.217, 7.716], [1.564, 8.318, 7.706], [4.724, 8.319, 7.716], [1.567, 3.219, 7.732], [4.726, 3.217, 7.733], [3.141, 0.598, 8.598], [3.14, 7.64, 8.578], [3.145, 5.685, 8.599], [0.007, 0.594, 8.622], [6.289, 5.681, 8.625], [6.293, 7.642, 8.61], [3.146, 2.549, 8.615], [0.004, 2.55, 8.646], [3.111, 8.347, 10.39], [3.127, 10.229, 10.421], [3.163, 5.121, 10.43], [0.024, 10.225, 10.455], [3.171, 3.236, 10.45], [0.023, 8.337, 10.448], [6.275, 5.118, 10.467], [6.279, 3.227, 10.514], [4.709, 5.794, 11.219], [4.714, 0.563, 11.236], [1.585, 0.687, 11.254], [4.69, 7.699, 11.228], [1.581, 5.675, 11.251], [1.584, 7.597, 11.284], [4.706, 2.485, 11.346], [1.606, 2.595, 11.348], [4.404, 9.756, 13.172], [1.819, 4.946, 13.271], [4.358, 6.059, 13.339], [1.858, 0.716, 13.386], [2.096, 7.892, 13.658], [4.022, 2.836, 13.72], [5.982, 7.933, 14.017], [5.92, 4.379, 14.118], [5.903, 1.205, 14.232], [2.952, 9.608, 15.292], [2.97, 6.215, 15.413], [5.334, 9.492, 15.834], [2.919, 2.797, 16.039], [5.377, 6.434, 15.91], [1.24, 4.607, 16.05], [1.269, 0.971, 16.16], [5.402, 2.78, 16.211], [1.394, 7.942, 16.322], [3.736, 0.841, 17.596], [3.75, 4.747, 17.45], [3.743, 8.013, 17.72], [6.076, 1.176, 18.197], [6.08, 4.539, 18.13], [6.087, 7.792, 18.182], [1.498, 9.601, 18.649], [1.788, 2.885, 18.417], [1.693, 6.136, 18.643], [4.558, 2.935, 19.604], [4.711, 6.176, 19.775], [4.963, 9.585, 19.837], [2.928, 1.053, 19.993], [2.905, 4.622, 20.423], [2.905, 7.97, 20.079], [0.59, 1.379, 20.638], [0.469, 4.428, 20.587], [0.598, 7.699, 20.817]]}, "structure_relaxed_in_r2scan": {"lattice_angstrom": [[6.291, 0.0, 0.0], [0.0, 10.195, 0.0], [1.794, -2.609, 38.592]], "species": ["Pd", "Pd", "Pd", "Pd", "As", "As", "Pd", "Pd", "As", "As", "As", "As", "Pd", "Pd", "Pd", "Pd", "Pd", "Pd", "As", "Al", "N", "N", "Al", "N", "Al", "N", "Al", "Ga", "N", "Ga", "N", "Ga", "N", "N", "Ga", "N", "Al", "N", "Al", "N", "Al", "Al", "N", "N", "N", "N", "N", "Ga", "Ga", "Ga", "Ga", "Al", "N", "Al", "N", "Al", "N", "Al", "N", "Ga", "N", "Ga", "N", "Ga", "N", "Ga", "N", "Al", "N", "Al", "N", "Al", "N", "Al", "N", "Ga", "N", "Ga", "N", "Ga", "N", "Ga", "N", "Al", "N", "Al", "N", "Al", "N", "Al", "N", "Ga", "N", "Ga", "N", "Ga", "N", "Ga", "N", "Al", "N", "Al", "N", "Al", "N", "Al", "N", "Ga", "N", "Ga", "N", "Ga", "N", "Ga", "N", "Al", "N", "Al", "N", "Al", "N", "Al", "N", "Ga", "N", "Ga", "N", "Ga", "N", "Ga", "N", "Al", "Al", "Al", "Al", "N", "N", "N", "N", "N", "Ga", "N", "N", "N", "Ga", "Ga", "Ga", "N", "Al", "Al", "Al", "N", "N", "Al", "N", "N", "N", "N", "Ga", "N", "Ga", "Ga", "Ga", "Pd", "Pd", "Pd", "Pd", "Pd", "Pd", "As", "As", "As", "As", "As", "Pd", "As", "Pd", "Pd", "Pd", "Pd", "Pd", "Pd", "Pd", "Pd", "As", "As", "As", "Pd", "Pd", "Pd", "Pd", "Pd", "Pd", "As", "As", "As", "Pd", "Pd", "Pd"], "cartesian_positions_angstrom": [[2.545, 0.225, -16.458], [2.536, 3.795, -16.48], [2.663, 7.305, -16.222], [0.412, 5.592, -16.329], [4.215, 2.009, -16.396], [4.285, 5.492, -16.17], [0.287, 8.72, -16.134], [0.312, 2.045, -16.151], [4.274, 8.944, -15.399], [0.811, 3.885, -14.476], [1.142, 0.379, -14.348], [1.092, 7.095, -14.192], [2.879, 5.079, -13.874], [3.496, 0.556, -13.754], [5.533, 5.616, -13.683], [3.315, 7.843, -13.407], [5.879, 8.901, -13.424], [5.962, 1.997, -13.251], [3.617, 2.912, -13.108], [3.16, 5.155, -11.34], [3.137, 8.276, -11.313], [6.29, 3.154, -11.335], [6.265, 5.025, -11.331], [6.261, 8.41, -11.292], [3.17, 10.136, -11.323], [3.207, 3.241, -11.289], [6.262, 10.243, -11.223], [1.535, 7.651, -10.52], [1.549, 5.674, -10.487], [4.726, 7.648, -10.476], [1.602, 0.594, -10.456], [1.581, 2.535, -10.48], [4.725, 5.683, -10.426], [4.686, 0.599, -10.372], [4.764, 2.534, -10.363], [1.565, 8.294, -8.656], [1.57, 5.102, -8.638], [1.588, 3.206, -8.65], [1.58, 10.185, -8.621], [4.713, 8.291, -8.622], [4.718, 5.11, -8.601], [4.71, 10.176, -8.58], [4.723, 3.22, -8.58], [3.136, 5.678, -7.724], [0.007, 5.678, -7.72], [0.008, 0.58, -7.718], [3.137, 0.578, -7.704], [3.134, 7.64, -7.732], [0.002, 7.642, -7.726], [3.142, 2.542, -7.706], [0.019, 2.545, -7.711], [3.142, 0.002, -5.891], [3.143, 8.304, -5.91], [3.142, 5.108, -5.9], [3.143, 3.213, -5.9], [0.003, 0.005, -5.896], [0.001, 8.306, -5.907], [0.003, 5.107, -5.899], [0.005, 3.211, -5.903], [1.573, 7.647, -4.994], [1.573, 5.681, -4.994], [1.573, 2.55, -4.994], [1.573, 0.584, -4.994], [4.718, 7.647, -4.994], [4.718, 5.681, -4.994], [4.718, 2.55, -4.994], [4.718, 0.584, -4.994], [4.718, 0.012, -3.178], [4.718, 8.314, -3.178], [4.718, 5.109, -3.178], [4.718, 3.217, -3.178], [1.573, 0.012, -3.178], [1.573, 8.314, -3.178], [1.573, 5.109, -3.178], [1.573, 3.217, -3.178], [3.145, 7.647, -2.27], [3.145, 5.681, -2.27], [3.145, 2.55, -2.27], [3.145, 0.584, -2.27], [0.0, 7.647, -2.27], [0.0, 5.681, -2.27], [0.0, 2.55, -2.27], [0.0, 0.584, -2.27], [0.0, 0.012, -0.454], [0.0, 8.314, -0.454], [0.0, 5.109, -0.454], [0.0, 3.217, -0.454], [3.145, 0.012, -0.454], [3.145, 8.314, -0.454], [3.145, 5.109, -0.454], [3.145, 3.217, -0.454], [4.718, 7.647, 0.454], [4.718, 5.681, 0.454], [4.718, 2.55, 0.454], [4.718, 0.584, 0.454], [1.573, 7.647, 0.454], [1.573, 5.681, 0.454], [1.573, 2.55, 0.454], [1.573, 0.584, 0.454], [1.573, 0.012, 2.27], [1.573, 8.314, 2.27], [1.573, 5.109, 2.27], [1.573, 3.217, 2.27], [4.718, 0.012, 2.27], [4.718, 8.314, 2.27], [4.718, 5.109, 2.27], [4.718, 3.217, 2.27], [0.0, 7.647, 3.178], [0.0, 5.681, 3.178], [0.0, 2.55, 3.178], [0.0, 0.584, 3.178], [3.145, 7.647, 3.178], [3.145, 5.681, 3.178], [3.145, 2.55, 3.178], [3.145, 0.584, 3.178], [3.145, 0.012, 4.994], [3.145, 8.314, 4.994], [3.145, 5.109, 4.994], [3.145, 3.217, 4.994], [0.0, 0.012, 4.994], [0.0, 8.314, 4.994], [0.0, 5.109, 4.994], [0.0, 3.217, 4.994], [1.57, 7.643, 5.894], [1.571, 5.682, 5.899], [1.571, 2.551, 5.905], [1.572, 0.59, 5.894], [4.721, 7.646, 5.898], [4.72, 5.684, 5.896], [4.721, 2.548, 5.904], [4.72, 0.588, 5.898], [1.572, 10.208, 7.705], [4.724, 5.108, 7.71], [1.57, 5.106, 7.717], [4.726, 10.207, 7.715], [1.566, 8.311, 7.707], [4.727, 8.311, 7.717], [1.569, 3.212, 7.735], [4.73, 3.212, 7.73], [3.145, 0.591, 8.587], [3.142, 7.633, 8.586], [3.149, 5.68, 8.59], [0.008, 0.587, 8.618], [6.29, 5.678, 8.62], [6.296, 7.636, 8.624], [3.151, 2.539, 8.615], [0.003, 2.54, 8.651], [3.112, 8.336, 10.388], [3.135, 10.216, 10.411], [3.17, 5.119, 10.424], [0.025, 10.213, 10.456], [3.18, 3.233, 10.448], [0.028, 8.328, 10.459], [6.272, 5.117, 10.466], [6.274, 3.224, 10.512], [4.709, 5.801, 11.209], [4.716, 0.558, 11.224], [1.594, 0.695, 11.22], [4.692, 7.7, 11.255], [1.586, 5.662, 11.22], [1.588, 7.584, 11.321], [4.711, 2.469, 11.357], [1.604, 2.595, 11.334], [4.402, 9.748, 13.19], [1.801, 4.983, 13.258], [4.332, 6.09, 13.355], [1.856, 0.722, 13.337], [2.09, 7.901, 13.68], [4.016, 2.847, 13.73], [6.0, 7.949, 14.035], [5.92, 4.392, 14.095], [5.923, 1.239, 14.188], [2.931, 9.631, 15.266], [2.948, 6.244, 15.432], [5.287, 9.545, 15.892], [2.924, 2.816, 16.048], [5.343, 6.429, 15.966], [1.253, 4.614, 16.04], [1.274, 1.006, 16.131], [5.385, 2.803, 16.197], [1.376, 7.99, 16.319], [3.709, 0.947, 17.656], [3.72, 4.704, 17.565], [3.712, 8.005, 17.722], [6.068, 1.142, 18.155], [6.069, 4.555, 18.128], [6.056, 7.864, 18.17], [1.537, 9.631, 18.63], [1.685, 2.887, 18.434], [1.621, 6.176, 18.578], [4.62, 2.943, 19.745], [4.716, 6.208, 19.812], [4.857, 9.594, 19.852], [2.931, 1.104, 20.073], [2.895, 4.65, 20.325], [2.908, 7.962, 20.113], [0.573, 1.299, 20.598], [0.499, 4.54, 20.628], [0.589, 7.763, 20.722]]}}], "notes_on_the_results": {"notes": ["the search could add or remove atoms at the chemical potentials given, as if from a reservoir, and the interface energy includes what that gained; had the two crystals been their only source, with pure elements left over or the alloy's proportions shifted, the same cells would give 1.86 J/m², or less if those elements reacted in turn"]}, "run_times": ["structure search with the learned potential PET-MAD (199 atoms): 896 s on 16 vCPUs (AMD EPYC).", "r²SCAN relaxation in our DFT code (199 atoms): 272 s on 16 vCPUs (Intel Xeon).", "r²SCAN single point in our DFT code (199 atoms): 2,625 s on 16 vCPUs (Intel Xeon)."]}